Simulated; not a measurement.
{"formula": "Na2TmSbTe4", "space_group": "P2/m", "property": "refractive index and optical absorption", "method": {"name": "r²SCAN+rVV10 by independent particles, moved to HSE06's gap, without excitons, local fields, phonons or spin–orbit coupling", "program": "our DFT code", "known_error": "We have no test with 4f electrons held in the core, and in our tests on 54 other crystals with direct gaps over 1.2 eV, it missed the refractive index measured below the gap by 3% on average."}, "notes": ["If p, d or f levels of Sb and Te form a band edge, spin–orbit coupling mixes them, which can shrink the spread between polarisations. The 4f electrons of Tm are held in the core, so every transition from or to them is missing, and the real crystal can absorb light below these onsets.", "The onsets share the error of HSE06's gap. In our tests on six semiconductors with 4f electrons in the core, HSE06's gap was narrower than the measured one, mostly an edge of absorption, by 0.35 eV on average and by up to 0.6.", "Coordinates of k are in the reciprocal axes of the conventional cell.", "The remaining notes are on the crystal's structure and ground state.", "Tm is calculated as trivalent, with its 4f electrons held in the core, so their moment and levels are left out. Its PAW file is pslibrary's, regenerated with an added f projector that was set by agreement with VASP.", "Tm's empty 4f level may really lie below the conduction band, and narrow the gap.", "The gap in r²SCAN+rVV10 is typically 20 to 30% too narrow, by our tests.", "The ground state's values with spin–orbit coupling are our DFT code's without it, plus the changes that VASP finds in r²SCAN, since our DFT code can't add it with our PAW files that hold 4f electrons in the core."], "caution": "Some of these results are doubtful; see the notes after them.", "structure": {"cell": {"a": 7.603, "b": 4.362, "c": 7.831, "beta": 108.65}, "sites": [["Na", "1a", 0, 0, 0], ["Na", "1e", 0.5, 0.5, 0], ["Tm", "1f", 0, 0.5, 0.5], ["Sb", "1g", 0.5, 0, 0.5], ["Te", "2m", 0.2422, 0, 0.731], ["Te", "2n", 0.2531, 0.5, 0.2671]], "relaxed_in": "r²SCAN+rVV10", "starting_structure": "a calculated one from the Alexandria database"}, "values": {"refractive_index_at_long_wavelengths": 3.22, "electronic_permittivity": 10.4, "refractive_index_at_589_nm": 4.56, "refractive_index_at_589_nm_by_polarisation": {"nearly perpendicular to the ab plane": 3.61, "at 4° from a": 4.88, "along b": 5.07}, "birefringence_at_long_wavelengths": 0.396, "birefringence_at_589_nm": 1.453, "abbe_number": null, "onset_of_direct_absorption_at_1_per_μm_eV": 1.84, "onset_above_band_gap_eV": 0.43, "onset_of_direct_absorption_at_10_per_μm_eV": 2.17, "direct_absorption_at_589_nm_per_μm": 6.4, "efficiency_of_an_ideal_solar_cell_0.5_μm_thick_by_direct_absorption_percent": 19.7}, "ground_state": {"method": "r²SCAN+rVV10", "program": "our DFT code", "energy_above_hull_meV_per_atom": 4, "magnetic_order_without_4f_moments": "none"}, "notes_on_the_results": {"notes": ["Every transition is moved up by 0.23 eV, which makes the least direct gap 1.68 eV, as in HSE06. The band gap in HSE06 is 1.41 eV, and without phonons nothing is absorbed between the two.", "The transition across r²SCAN+rVV10's least direct gap, at the zone-boundary point k = (0.5, 0, 0), is allowed: its Kane energy 2|p|²/m is 1.83 eV, as a mean over polarisations.", "Some polarisation reaches 1 per μm at 1.71 eV, and at 2.14 eV all of them do, a spread of 0.44 eV. The first polarisation lies at 5° from a and the last at 6° from c, 82° apart.", "Up to 9 eV, the mean ε₂, smoothed by 0.1 eV, has peaks of 15 at 2.5 eV and 19 at 3.1 eV.", "Light of 589 nm lies above the direct gap, so the index there is the real part of a complex one, which we haven't tested and which can change fast with the wavelength. The mean index rises by 0.0767 from 656 to 486 nm, for an Abbe number of 46.6, which doesn't count, since the crystal absorbs at or near those wavelengths.", "Sunlight (AM1.5G) offers 32.6 mA/cm² above the band gap of 1.41 eV, of which a film 500 nm thick on a mirror, with no reflection at its front, absorbs 19.5 by direct transitions. With only the radiative loss of a perfect absorber with that gap, a film's efficiency would be 19.7%.", "Spin–orbit coupling, which is left out, narrows the least direct gap by an estimated 0.18 eV, and may move the onsets by as much. The absorption at 589 nm could then be much stronger."]}, "run_times": {"this_property": ["Our DFT code, HSE06 single point with band energies (8 atoms, 54 k-points, bands at 10 k-points): 4.5 min on 16 vCPUs (Intel Xeon).", "Our DFT code, r²SCAN+rVV10 single point with independent-particle optics (8 atoms, 72 k-points, 36-point k-mesh for the optics, 103 bands, k·p interpolation between the k-points): 87 s on 4 vCPUs (Intel Xeon).", "Our DFT code, r²SCAN+rVV10 single point with independent-particle optics (8 atoms, 72 k-points, 1 k-point for the optics, 19 empty bands): 30 s on 4 vCPUs (Intel Xeon).", "Together these used 81 vCPU-minutes."]}}